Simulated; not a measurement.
{"formula": "ErCd", "space_group": "Pm-3m", "property": "phonon spectrum", "method": {"name": "harmonic phonons by finite displacements in r²SCAN", "program": "Our DFT code for the forces and phonopy 4.13 for the interpolation, with our own scripts for the force constants and sums", "known_error": "In our tests on crystals that r²SCAN makes metals without moments, the entropy at 298 K was typically 2% from the measured one and at worst 13% too low (13 crystals), the highest optical frequency at Γ, without any longitudinal shift, typically 4% and at worst 14% (14), and the zone's boundary wasn't tested."}, "notes": ["The force constants are from frozen waves at 6 distinct wavevectors, on a superlattice that is at least 12 Å across.", "The electrons are smeared by 0.15 eV, which weakens any anomaly that comes from the Fermi surface.", "The sums over the modes are given whether or not the crystal survives to each temperature, and leave out anharmonicity, thermal expansion and the electrons' part.", "The sums also lack the part of the 4f electrons that are held in the core.", "The k-points can move a metal's low modes far: in our tests a denser mesh raised one by half in one metal, and made a large imaginary one real in another.", "An instability that the Fermi surface causes between the calculated wavevectors could be missed, as could a weak one to a uniform strain.", "The Debye temperature is that of a Debye spectrum with the same mean frequency, and can lie far from the usual one, which rests on the sound waves.", "The dispersion's lines are in the reciprocal axes of the conventional cell, and run from Γ up to the wave that doubles the primitive cell. A point with * is interpolated, which is least sure for the lowest branches, and can make a real mode imaginary.", "Our tests of these vibrations against measurement had no crystal with a partly filled 4f shell in the core.", "The remaining notes are on the crystal's structure and ground state.", "Er is calculated as trivalent, with its 4f electrons held in the core, so their moment and levels are left out. Its PAW file is pslibrary's, regenerated with an added f projector that was set by agreement with VASP."], "values": {"has_imaginary_modes": false, "highest_frequency_cm-1": 131, "optical_frequencies_at_gamma_cm-1": [113, 113, 113], "frequencies_at_zone_boundary_cm-1": {"M": [34, 34, 53, 91, 131, 131], "X": [79, 79, 88, 91, 91, 103], "R": [84, 84, 84, 101, 101, 101]}, "dispersion_cm-1": {"(ζ, 0, 0)": {"ζ = 0": [0, 0, 0, 113, 113, 113], "ζ = 1/8*": [25, 25, 32, 111, 111, 113], "ζ = 1/4*": [48, 48, 60, 105, 105, 112], "ζ = 3/8*": [68, 68, 80, 98, 98, 107], "ζ = 1/2": [79, 79, 88, 91, 91, 103]}, "(ζ, ζ, 0)": {"ζ = 0": [0, 0, 0, 113, 113, 113], "ζ = 1/8*": [21, 34, 52, 107, 109, 115], "ζ = 1/4": [34, 58, 87, 95, 99, 121], "ζ = 3/8*": [36, 56, 60, 92, 122, 128], "ζ = 1/2": [34, 34, 53, 91, 131, 131]}, "(ζ, ζ, ζ)": {"ζ = 0": [0, 0, 0, 113, 113, 113], "ζ = 1/8*": [33, 33, 64, 101, 113, 113], "ζ = 1/4*": [59, 59, 68, 104, 113, 113], "ζ = 3/8*": [60, 76, 76, 107, 107, 112], "ζ = 1/2": [84, 84, 84, 101, 101, 101]}}, "density_of_states": {"bin_width_cm-1": 10, "percent_of_modes": [0, 0, 1, 5, 9, 8, 10, 9, 7, 15, 11, 16, 8, 0]}, "mean_frequency_cm-1": 84, "mean_frequency_by_element_cm-1": {"Er": 84, "Cd": 85}, "debye_temperature_of_the_mean_frequency_K": 162, "widest_gap_cm-1": 0, "zero_point_energy_meV_per_atom": 15.7, "vibrational_free_energy_meV_per_atom": {"50 K": 14, "100 K": 5, "200 K": -28, "298 K": -74, "600 K": -258, "1000 K": -562}, "vibrational_entropy_J_per_K_mol_atoms": {"50 K": 10.1, "100 K": 23.4, "200 K": 39.4, "298 K": 49.2, "600 K": 66.5, "1000 K": 79.2}, "isochoric_heat_capacity_J_per_K_mol_atoms": {"50 K": 15.6, "100 K": 21.9, "200 K": 24.1, "298 K": 24.6, "600 K": 24.8, "1000 K": 24.9}, "isochoric_specific_heat_at_298_K_J_per_g_K": 0.176, "mean_on_site_force_constant_N_per_m": {"Er": 77, "Cd": 53}, "rms_displacement_along_one_axis_at_298_K_Å": {"Er": 0.102, "Cd": 0.119}, "rms_displacement_along_one_axis_at_0_K_Å": {"Er": 0.038, "Cd": 0.045}}, "structure": {"cell": {"a": 3.685}, "sites": [["Er", "1a", 0, 0, 0], ["Cd", "1b", 0.5, 0.5, 0.5]], "relaxed_in": "r²SCAN", "starting_structure": "a calculated one from the Materials Project"}, "ground_state": {"method": "r²SCAN", "program": "our DFT code", "energy_above_hull_meV_per_atom": 0, "magnetic_order_without_4f_moments": "none"}, "notes_on_the_results": {"notes": ["The zone's boundary is listed only where a wave doubles the cell. The softest mode there has 62% of its kinetic energy on Cd and 38% on Er. Cd moves furthest.", "The spectrum has no gap wider than 6 cm⁻¹."]}, "run_times": {"this_property": ["Our DFT code, r²SCAN single point (2 atoms, 6,912 k-points): 22 s on 4 vCPUs (Intel Xeon).", "Our DFT code, r²SCAN single point, 7 runs: from 25 s (2 atoms, 6,912 k-points) to 2.4 min (8 atoms, 1,728 k-points) on 16 vCPUs, summing to 8.3 min.", "phonopy, phonon spectrum and thermal properties from given force constants (2 atoms): 2 s on 4 vCPUs (Intel Xeon).", "phonopy, phonon density of states from given force constants (2 atoms): 2 s on 4 vCPUs (Intel Xeon).", "phonopy, phonon dispersion from given force constants (2 atoms): 2 s on 4 vCPUs (Intel Xeon).", "Together these used 2.2 vCPU-hours."]}}